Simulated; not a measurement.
{"formula": "SrAlF5", "space_group": "P2_1/c", "property": "point defect", "of": {"defect": "Sm on Sr's site", "site": ["Sr", "4e", 0.1752, 0.2183, 0.3595]}, "method": {"name": "HSE06 supercell at one k-point, with the atoms held where r²SCAN left them after a search in PBEsol, and corrected for its size, with the 4f electrons of Sm held in the core, as many as Sm³⁺ has", "program": "VASP 6.6.1, with our DFT code for the band gap and the permittivities, and pydefect 0.10.1 for the correction", "known_error": "This sort of defect wasn't checked systematically, but donors' levels deeper than 0.1 eV were 0.3 eV from measured ones on average, and anion vacancies' 0.5 eV; any level at which the 4f shell of Sm gains or loses an electron is missing, and so is any charge that needs one."}, "notes": ["The 4f electrons of Sm are held in the core, so any band edge, level or trapping that they would bring is left out.", "Only the nearest neighbours are listed, so longer bonds may be left out.", "The remaining notes are on the crystal's structure and ground state.", "The gap of a halide in r²SCAN is typically 25 to 35% too narrow, by our tests."], "caution": "Some of these results are doubtful; see the notes after them.", "values": {"host_band_gap_eV": 9.82, "stable_charges": [1, 0], "transition_levels": [{"charges": "+1/0", "above_valence_band_eV": 8.7, "below_conduction_band_eV": 1.12}]}, "structure": {"cell": {"a": 8.93, "b": 7.446, "c": 13.425, "beta": 127.51}, "sites": [["Sr", "4e", 0.1752, 0.2183, 0.3595], ["Sr", "4e", 0.2642, 0.7202, 0.5395], ["Al", "4e", 0.2961, 0.206, 0.6641], ["Al", "4e", 0.3052, 0.6962, 0.3133], ["F", "4e", 0.0747, 0.2142, 0.6367], ["F", "4e", 0.1179, 0.7303, 0.1507], ["F", "4e", 0.1517, 0.5616, 0.3314], ["F", "4e", 0.2226, 0.611, 0.8489], ["F", "4e", 0.2295, 0.0511, 0.5428], ["F", "4e", 0.2392, 0.1111, 0.0604], ["F", "4e", 0.3704, 0.0122, 0.7757], ["F", "4e", 0.3978, 0.1628, 0.3023], ["F", "4e", 0.458, 0.6901, 0.7865], ["F", "4e", 0.4906, 0.6811, 0.4766]], "relaxed_in": "r²SCAN", "starting_structure": "a measured one from the Crystallography Open Database"}, "ground_state": {"method": "r²SCAN", "program": "our DFT code", "energy_above_hull_meV_per_atom": 0, "magnetic_order": "none"}, "notes_on_the_results": {"notes": ["Charges from +1 to −1 were calculated, in a supercell of 112 atoms whose images lie 11.6 Å apart. There, at one mean-value k-point, away from Γ, VASP relaxed 13 defect structures with PBEsol, and then, with r²SCAN, the best at each charge that the defect held. A relaxation stops, often at its first step in the second functional, once it is predicted to gain under 4 meV more in the first or 8 meV in the second, and that gain is counted. One that runs out of steps may have up to 50 meV left. The size correction (after Kumagai and Oba) uses a static permittivity of 6.6 to 7.2 by axis. Of two sites it is on the one that is lowest at a charge of +1, by 0.00 eV in PBEsol. Its other charges were started only there, and on another site its levels may differ.", "VASP then ran HSE06 on three of the defect's structures and on the perfect cell, with the atoms held. Those are the states that were stable in r²SCAN or might become so, and the hybrid hasn't tested any other charge. The valence-band top is the perfect cell's highest level, moved by r²SCAN's step from its k-point to the true top, and the gap of 9.8 eV is HSE06's by our DFT code.", "As the Fermi level rises through the gap, the defect's charge goes from +1 to 0. (+1/0) lies 8.70 eV above the valence-band top and 1.12 eV below the conduction-band bottom. No negative state was found to be stable in the gap (though the crossing (0/−1) lies only 0.37 eV inside the conduction band).", "Counting from the valence-band top, the study from r²SCAN's energies, in the same gap, has (+1/0) at 8.63 eV.", "At a charge of +1, it has 9 F at 2.35 to 2.57 Å, where Sr had 9 F at 2.51 to 2.71 Å. At a charge of 0, with one unpaired electron and 93% of the atoms' spin on one Sm, it has 9 F at 2.45 to 2.73 Å, where Sr had 9 F at 2.51 to 2.71 Å.", "HSE06 often makes so wide a gap too narrow, by a few tenths of an eV or, in the widest, by over 2 eV, so levels may lie further from one edge or both than is given, and one just inside the true gap may be missed."]}, "run_times": {"this_property": ["Our DFT code, r²SCAN single point (56 atoms, 18 k-points): 13 s on 16 vCPUs (Intel Xeon).", "Our DFT code, HSE06 single point with band energies (56 atoms, 8 k-points, bands at 2 k-points): 1.7 min on 32 vCPUs (AMD EPYC).", "Our DFT code, r²SCAN single point with band energies (56 atoms, 36 k-points, bands at 4 k-points): 33 s on 16 vCPUs (Intel Xeon).", "Our DFT code, r²SCAN DFPT Γ-point phonons, permittivity and Born charges with their ground state (56 atoms, 18 k-points, further k-points of its own for the field's response): 5.7 min on 16 vCPUs (Intel Xeon).", "pydefect, finite-size charge corrections, 15 runs: 2 to 3 s each on 4 vCPUs, summing to 31 s.", "Its runs, timed or not, include those on the perfect crystal, and the semilocal search for the defect's structures."]}}